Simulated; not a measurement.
{"formula": "YSc3S6", "space_group": "P2_1/m", "property": "band gap", "method": {"name": "HSE06, without phonons or spin–orbit coupling, but for the values that name the coupling", "program": "dft", "known_error": "In our tests on 150 semiconductors to which it gave 1 to 4 eV, HSE06 missed the measured gap by 0.3 eV on average, and was up to about 1 eV too narrow in ionic ones."}, "structure": {"cell": {"a": 10.63, "b": 3.762, "c": 10.804, "beta": 109.54}, "sites": [["Y", "2e", 0.0488, 0.25, 0.1974], ["Sc", "2e", 0.1612, 0.25, 0.5878], ["Sc", "2e", 0.441, 0.25, 0.3348], ["Sc", "2e", 0.682, 0.25, 0.9992], ["S", "2e", 0.1177, 0.25, 0.965], ["S", "2e", 0.3929, 0.25, 0.559], ["S", "2e", 0.4744, 0.25, 0.1129], ["S", "2e", 0.7335, 0.25, 0.7697], ["S", "2e", 0.7995, 0.25, 0.2504], ["S", "2e", 0.92, 0.25, 0.5913]], "relaxed_in": "r²SCAN", "starting_structure": "a calculated one from the Alexandria database"}, "values": {"band_gap_eV": 1.56, "gap_type": "direct", "valence_top_at": "Γ", "conduction_bottom_at": "Γ", "least_direct_gap_eV": 1.56, "band_gap_with_spin_orbit_eV": 1.56}, "ground_state": {"method": "r²SCAN", "program": "dft", "energy_above_hull_meV_per_atom": 30, "band_gap_eV": 1.03, "magnetic_order": "none"}, "notes_on_the_results": {"notes": ["Spin–orbit coupling doesn't change the gap in r²SCAN on this structure, and so is taken not to change HSE06's.", "The remaining notes are on the crystal's structure and ground state.", "The crystal lies 30 meV per atom above another structure of this formula, one from our own calculations in space group C2/m."]}, "run_times": {"this_property": ["HSE06 single point with band energies (20 atoms, 48 k-points, bands at 2 k-points): 35 s on 32 vCPUs (AMD EPYC).", "r²SCAN+SOC single point with band energies (20 atoms, 24 k-points, with a search for the band edges over many further k-points): 27 s on 16 vCPUs (AMD EPYC).", "Together these used 26 vCPU-minutes.", "Of these, the runs added for a study of the band edges with spin–orbit coupling (methods run: r²SCAN+SOC) used 7.2 vCPU-minutes.", "A calculation may also rest on runs that weren't added for it."]}}